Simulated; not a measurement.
{"formula": "Na2S", "space_group": "Fm-3m", "property": "relaxed structure and ground state", "method": {"name": "revPBE+D3", "program": "dft", "in_general": "The crystal is relaxed with density functional theory in a plane-wave PAW code, using revPBE+D3, with spin. That is revPBE, a GGA functional, with the D3(BJ) correction for dispersion forces. DFT starts from a learned potential's guess (PET-MAD or PET-OMat) where that lies near the starting structure, and from the starting structure too where the guess goes far. A few collinear magnetic orders are tried wherever a moment survives, and the relaxation keeps the starting symmetry unless such an order lowers it. All this is at 0 K, for perfectly ordered crystals, without zero-point energy, spin–orbit coupling or a Hubbard U."}, "values": {"volume_Å3_per_atom": 22.04, "density_g_per_cm3": 1.96, "formation_energy_eV_per_atom": -1.183, "band_gap_eV": 2.87, "least_direct_gap_eV": 2.87, "magnetic_order": "none"}, "structure": {"cell": {"a": 6.419}, "sites": [["Na", "8c", 0.25, 0.25, 0.25], ["S", "4a", 0, 0, 0]], "relaxed_in": "revPBE+D3", "starting_structure": "a measured one from the Crystallography Open Database", "before_relaxation": {"space_group": "Fm-3m", "cell": {"a": 6.547}, "sites": [["Na", "8c", 0.25, 0.25, 0.25], ["S", "4a", 0, 0, 0]]}}, "measured": ["Measured at an unlisted temperature: a = 6.547 Å (Bonneau et al., Inorganic Chemistry 31, 2127, 1992; COD 4344366). The relaxed volume is 5.8% smaller."], "notes_on_the_results": {"notes": ["Relaxed Na₂S: space group Fm-3m, 3 atoms in the primitive cell, 22.04 Å³ per atom, 1.96 g/cm³", "Neighbours: Na has 4 S at 2.78 Å [NaS₄ tetrahedron]. S has 8 Na at 2.78 Å [SNa₈ cube]. The shortest Na–Na distance is 3.21 Å.", "Formation energy: −1.183 eV per atom, from bcc Na (space group Im-3m) and orthorhombic S₈ (space group Fddd).", "Magnetism: no moments survive from a start with parallel spins.", "Band gap (revPBE+D3): 2.87 eV, direct, at Γ."]}, "run_times": {"this_calculation": ["revPBE+D3 single point, 2 runs (3 atoms): 1 s (5×5×5 k-mesh, spin-polarised) and 1 s (8×8×8 k-mesh) on 4 vCPUs (AMD EPYC).", "revPBE+D3 relaxation (3 atoms, 5×5×5 k-mesh, 4 steps): 1 s on 4 vCPUs (AMD EPYC).", "revPBE+D3 single point with band energies, 2 runs (3 atoms, 5×5×5 k-mesh): 1 s (bands at 47 k-points) and 1 s (bands at 9 k-points) on 4 vCPUs (AMD EPYC).", "s-dftd3, D3 dispersion energies at several volumes (3 atoms): 1 s on 4 vCPUs (AMD EPYC).", "Together these used 24 vCPU-seconds."]}}